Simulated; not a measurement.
{"formula": "CuMgP2O7", "space_group": "P-1", "property": "electronic permittivity and Born charges", "method": {"name": "HSE06 perturbation theory, with the ions held, on the structure from r²SCAN, in its magnetic order", "program": "dft", "known_error": "In our tests of HSE06 on 15 magnetic insulators, beside four in which it gave no value or didn't finish, the electronic permittivity was typically 6% from the measured one, and no crystal's mean error was much over 10%, except in two compounds of Eu, whose values were 20 and 51% too high."}, "notes": ["The indices and the reflectance, at normal incidence, hold well below the gap and above the vibrations, and the polarisability is by Clausius and Mossotti's relation. A single permittivity is a mean over directions, and the single index and the reflectance follow from the mean electronic permittivity. The principal indices are listed lowest first, and the birefringence is their spread.", "Tensors have x along a and y in the plane of a and b, and a Born tensor is that of the atom at its site's listed position, with a row for each direction of the field. An element's sites are numbered in the structure's order.", "The structure's stability wasn't tested in HSE06.", "The remaining notes are on the crystal's structure and ground state.", "r²SCAN can choose the wrong magnetic order, or give one to a crystal that really has none."], "caution": "The crystal's structure or ground state is in some doubt; see the notes after the results.", "structure": {"cell": {"a": 5.335, "b": 6.338, "c": 7.427, "alpha": 81.4, "beta": 88.22, "gamma": 71.82}, "sites": [["Cu", "2i", 0.2262, 0.3403, 0.3194], ["Mg", "2i", 0.1686, 0.8422, 0.8544], ["P", "2i", 0.2703, 0.3026, 0.8781], ["P", "2i", 0.3228, 0.8099, 0.4107], ["O", "2i", 0.1009, 0.1513, 0.9283], ["O", "2i", 0.1024, 0.5485, 0.8217], ["O", "2i", 0.1484, 0.0458, 0.3309], ["O", "2i", 0.2023, 0.6298, 0.3903], ["O", "2i", 0.4046, 0.2282, 0.6928], ["O", "2i", 0.4074, 0.8045, 0.608], ["O", "2i", 0.4751, 0.2805, 0.0197]], "relaxed_in": "r²SCAN", "starting_structure": "a calculated one from the Materials Project"}, "values": {"electronic_permittivity": 2.87, "refractive_index": 1.69, "principal_refractive_indices": [1.642, 1.714, 1.725], "birefringence": 0.084, "reflectance_below_the_gap": 0.066, "electronic_polarisability_Å3_per_formula_unit": 10.8, "electronic_permittivity_tensor": [[2.87, 0, 0.11], [0, 2.97, -0.03], [0.11, -0.03, 2.77]], "born_charges_e": [{"site": "Cu", "mean": 2.2, "tensor": [[2.21, 0.08, 0.39], [0.08, 2.5, -0.04], [0.41, -0.1, 1.89]]}, {"site": "Mg", "mean": 2.3, "tensor": [[2.43, 0.06, 0.03], [0.01, 2.22, 0.05], [0.04, 0.04, 2.25]]}, {"site": "P1", "mean": 3.69, "tensor": [[3.53, -0.61, -0.29], [-0.04, 3.65, 0.12], [0.09, -0.12, 3.9]]}, {"site": "P2", "mean": 3.83, "tensor": [[3.75, 0.24, 0.21], [-0.14, 4.06, -0.31], [-0.2, 0.12, 3.66]]}, {"site": "O1", "mean": -1.64, "tensor": [[-1.84, -0.39, 0.25], [-0.47, -1.71, 0.04], [0.31, 0.14, -1.39]]}, {"site": "O2", "mean": -1.71, "tensor": [[-1.57, 0.58, -0.3], [0.39, -2.19, 0.35], [-0.3, 0.39, -1.38]]}, {"site": "O3", "mean": -1.78, "tensor": [[-1.41, 0.11, -0.22], [0.19, -2.59, 0.57], [-0.13, 0.37, -1.32]]}, {"site": "O4", "mean": -1.68, "tensor": [[-1.66, -0.79, -0.16], [-0.76, -2.27, -0.18], [-0.09, -0.19, -1.1]]}, {"site": "O5", "mean": -1.85, "tensor": [[-1.95, 0.47, 1.04], [0.48, -1.3, -0.6], [0.95, -0.57, -2.29]]}, {"site": "O6", "mean": -1.68, "tensor": [[-1.64, 0.08, -0.46], [0.17, -1.19, 0.01], [-0.45, -0.09, -2.2]]}, {"site": "O7", "mean": -1.68, "tensor": [[-1.85, 0.16, -0.5], [0.1, -1.18, -0.01], [-0.64, 0.01, -2.02]]}]}, "ground_state": {"method": "r²SCAN", "program": "dft", "energy_above_hull_meV_per_atom": 0, "magnetic_order": "antiferromagnetic"}, "notes_on_the_results": {"notes": ["The remaining notes are on the crystal's structure and ground state.", "Learned potentials relaxed some other structures of this formula and put them higher, and DFT didn't calculate them, so one may still be lower.", "Without a U, the gap in r²SCAN of a compound with moments on an open d shell can be several times too narrow."]}, "run_times": {"this_property": ["HSE06 single point (44 atoms, 12 k-points, spin-polarised): 2.4 min on 16 vCPUs (Intel Xeon).", "HSE06 DFPT permittivity and Born charges with their ground state (44 atoms, 12 k-points, further k-points of its own for the field's response, spin-polarised): 13 min on 32 vCPUs (Intel Xeon).", "Together these used 7.6 vCPU-hours."]}}